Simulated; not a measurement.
{"step": "Ir(cod)(Cp)* + O* → Ir(cyclo[CCHCHCHCH])(cod)* + OH*", "abbreviations": {"cod": "1,5-cyclooctadiene, C8H12", "Cp": "cyclopentadienyl, C5H5"}, "face": "Ir(211)", "about": "Part of a network of reactions for the thermal atomic layer deposition of Ir on itself. The slab was cut from the crystal at rev-vdW-DF2's lattice (a = 3.859 Å), and is 8.5 Å thick, with its lowest 50% of atoms held. It has (111) terraces three atoms wide, between (100) steps. In rev-vdW-DF2's tests of this slab with Cl, CO and an adatom, a finer k-mesh than the energies' moved an energy of adsorption by up to 0.008 eV (0.4%), a wider cell (where the site was the same) by 0.009 eV (0.5%), and more held layers by 0.02 eV (1.2%), where the percentages are of those energies' mean size.", "method": "Plane-wave PAW DFT in our DFT code. rev-vdW-DF2 made the structures and vibrations, from starts that learned potentials proposed, and r²SCAN+rVV10, optB88-vdW and RPBE are single points on those structures. optB88-vdW is close kin to rev-vdW-DF2, so their agreement shows little, and RPBE has no dispersion, so it binds large fragments too weakly. A star marks what is adsorbed. Each fragment is alone in its cell on a clean face, where a film that grows is crowded and rough. Energies are electronic, with no zero-point energy unless they say so. The slab is Ir120, with its lowest 60 atoms held, in a cell of 1.82 nm² by 27.5 Å, with a dipole correction. Its k-mesh is 2×2 shifted for structures and 2×2 shifted for energies, which are extrapolated from a Gaussian smearing of 0.2 eV. Each energy had a search for lower electronic states. rev-vdW-DF2's also tested for a magnet, and the other methods have spin only where it found one. Wavenumbers are with the slab held still, so by the reduced mass the stretch of a bond to one of its atoms is too low, by up to about half where that atom is much the lighter. Reactants and products are each at their lowest found, and apart, from runs that aren't among those timed here. For a metal complex that any cycle doses, a whole silane, H2, O2, O3 and N2O, that is only among the forms in which it lands from the gas. Atoms count as bonded within 1.22 times the sum of their covalent radii plus 0.1 Å, and hollows of different stacking aren't told apart.", "search": "The learned potential PET-MAD began 54 scans and 120 guesses with the bonds half made, and refined the lowest, which it also tried at 72 other places. Another learned potential climbed from 32 copies of the lowest tops. A second search began from a low pose of Ir(cod)(Cp)* that DFT had relaxed. DFT tried 1 of the lowest paths, and a lower one may exist. Moves between sites and conformers are taken to be faster than the step. One calculator jumped between all these structures, which is the likely cause of any warning on its trajectory's energy. This is a second and harder search, whose top is given in place of the first one's.", "known_errors": ["Against 15 barriers of small molecules on Ru, Rh, Ir and NiAl, derived from measurements (three are those of functionals that match molecular beams, one of them RPBE), the mean absolute error was 0.41 eV (46% of the mean size) in rev-vdW-DF2, 0.50 (55%) in r²SCAN+rVV10, 0.35 (39%) in optB88-vdW and 0.16 (18%) in RPBE. On average rev-vdW-DF2 put the 7 from the gas 0.56 eV (77%) too low, the 5 splittings on the surface 0.29 eV (31%) too low and the 3 recombinations 0.28 eV (22%) too high. In rev-vdW-DF2, 29 differences between them of over 0.2 eV (0.87 on average) were 58% off, and 86% had the right sign. So rev-vdW-DF2 missed our pass mark (0.2 eV and 25%, with differences under 50% off and 85% right in sign). RPBE met it. Trends between faces are barely tested. No measured case had a halogen, a precursor or a large ligand, or was on Mo or a silicide.", "In all 26 whole reactions that were checked against tabulated enthalpies (of metal halides, carbonyls and RuO₄), all four methods put the way from the gaseous precursor to the film too far uphill, by a mean 1.6 to 1.9 eV a molecule (47% to 57% of the mean size). Their spread doesn't show this error, and how it's shared among the steps is unknown.", "A random 162 steps were searched again on PET-MAD alone, about three times as hard and from another seed. In rev-vdW-DF2 its top was over 0.1 eV lower (about 14% of a typical barrier) in 24, and that much higher in 11. Only 10 of the lower ones were converged saddles that lead to the products, and those were at most 0.5 eV lower.", "As a test of the program alone, VASP made r²SCAN+rVV10 single points on the same structures for 1099 steps of smaller fragments without spin. Its barriers differed from our DFT code's by a mean 0.004 eV (0.6% of their mean size), and by at most 0.03."], "outcome": "The top is a saddle that was converged on DFT's forces, with a negative curvature along its mode. DFT relaxations from its two sides gave the structures before and after it. Those could stop at 0.05 eV/Å, so either may be a shelf and no true minimum.", "top_above_the_reactants_eV": {"rev-vdW-DF2": 1.23, "r²SCAN+rVV10": 1.31, "optB88-vdW": 1.31, "RPBE": 1.35, "range": "0.12 eV, 9% of their mean size (0.08 eV without RPBE)"}, "reaction_energy_eV": {"rev-vdW-DF2": -0.94, "r²SCAN+rVV10": -1.0, "optB88-vdW": -0.94, "RPBE": -1.41, "range": "0.47 eV, 44% of their mean size (0.06 eV without RPBE)", "signs": "agree"}, "rates": {"about": "By transition-state theory, at kT/h over the highest in free energy of the top and the two sides, with no tunnelling, diffusion or count of equivalent paths. Where two fragments meet, a constant is per site, and is to be multiplied by both coverages. The adsorbate's atoms vibrate harmonically on a rigid slab, with imaginary modes and those under 50 cm⁻¹ raised to that, which understates the entropy of what is loosely bound.", "°C": [200, 300, 400], "forward": {"rev-vdW-DF2_zero_point_change_to_the_top_eV": -0.18, "rev-vdW-DF2_prefactor_over_the_top_at_300_°C_per_s": "1.1e+13", "log10_rate_constant_per_s": {"rev-vdW-DF2": [1.8, 3.8, 5.2], "r²SCAN+rVV10": [0.9, 3.1, 4.7], "optB88-vdW": [0.9, 3.1, 4.6], "RPBE": [0.5, 2.8, 4.4], "range": [1.3, 1.0, 0.8], "range_without_RPBE": [0.9, 0.7, 0.6]}}, "backward": {"rev-vdW-DF2_zero_point_change_to_the_top_eV": -0.16, "rev-vdW-DF2_prefactor_over_the_top_at_300_°C_per_s": "9.4e+11", "log10_rate_constant_per_s": {"rev-vdW-DF2": [-9.4, -5.7, -3.1], "r²SCAN+rVV10": [-10.9, -6.9, -4.1], "optB88-vdW": [-10.3, -6.4, -3.7], "RPBE": [-15.7, -10.9, -7.5], "range": [6.3, 5.2, 4.4], "range_without_RPBE": [1.5, 1.2, 1.0]}}}, "in_rev-vdW-DF2": {"apart": {"Ir(cod)(Cp)*": "Ir to 5 Ir; C to 1 Ir (×5)", "O*": "O to 2 Ir", "Ir(cyclo[CCHCHCHCH])(cod)*": "Ir to 5 Ir; C to 1 Ir (×7)", "OH*": "O to 2 Ir"}, "along_the_path": {"before": {"eV_against_the_top_on_the_structures_mesh": -1.37, "parting_C28–H29_Å": 1.1, "forming_H29–O32_Å": 2.74, "bonded": "Ir to 5 Ir; C to 1 Ir (×5); O to 2 Ir"}, "top": {"eV_against_the_top_on_the_structures_mesh": 0.0, "parting_C28–H29_Å": 1.49, "forming_H29–O32_Å": 1.27, "bonded": "Ir to 5 Ir; C to 1 Ir (×5); O to 2 Ir"}, "after": {"eV_against_the_top_on_the_structures_mesh": -1.04, "parting_C28–H29_Å": 3.32, "forming_H29–O32_Å": 0.98, "bonded": "Ir to 5 Ir; C to 1 Ir (×5); O to 2 Ir"}}, "at_the_top": {"bonds_to_the_slab_Å": {"Ir1–Ir(s)": [2.69, 2.72, 2.74, 2.75, 2.82], "C12–Ir(s)": [2.14], "C22–Ir(s)": [2.27], "C24–Ir(s)": [2.08], "C26–Ir(s)": [2.28], "C28–Ir(s)": [2.08], "O32–Ir(s)": [2.05, 2.07]}, "own_bonds_Å": {"Ir1–C2": 2.21, "Ir1–C4": 2.21, "C2–C4": 1.42, "C4–C6": 1.5, "C6–C9": 1.54, "C9–C12": 1.51, "Ir1–C14": 2.22, "C12–C14": 1.49, "C14–C16": 1.53, "C2–C19": 1.52, "C16–C19": 1.54, "C22–C24": 1.48, "C24–C26": 1.49, "C26–C28": 1.48, "Ir1–C30": 2.15, "C22–C30": 1.51, "C28–C30": 1.51}, "bader_charge_e": -0.77, "bader_charges_e": {"Ir1": 0.31, "C2": -0.08, "C4": -0.1, "C6": 0.03, "C9": 0.04, "C12": -0.1, "C14": -0.09, "C16": 0.05, "C19": 0.05, "C22": -0.1, "C24": -0.11, "C26": -0.1, "C28": -0.25, "C30": -0.09, "O32": -0.86}, "work_function_eV": {"clean": 5.53, "with_it": 4.64}, "d_band_centre_of_the_bonded_atoms_when_clean_eV": -2.08, "largest_move_of_a_slab_atom_Å": 0.18, "wavenumbers_cm-1": "1746i 72 83 109 128 133 140 164 192 203 221 241 258 267 283 296 301 325 347 360 370 415 433 461 503 528 579 589 597 633 683 727 758 760 772 790 812 841 846 852 858 864 905 909 922 953 955 961 970 974 1002 1016 1021 1056 1061 1085 1112 1128 1146 1168 1169 1178 1196 1213 1221 1229 1253 1264 1271 1288 1295 1313 1320 1328 1344 1391 1414 1430 1442 1452 2691 2836 2851 2884 2888 2904 2907 2914 2923 2928 2939 2961 2967 2983 3021 3038", "structure_Å": "Ir1 0.00 0.00 0.96; C2 1.03 0.91 2.70; H3 2.10 0.71 2.55; C4 0.46 1.95 1.92; H5 1.20 2.45 1.25; C6 -0.61 2.92 2.31; H7 -0.17 3.61 3.06; H8 -0.79 3.56 1.42; C9 -1.97 2.41 2.81; H10 -2.73 3.19 2.61; H11 -1.95 2.30 3.92; C12 -2.41 1.09 2.22; H13 -3.47 0.89 2.47; C14 -1.54 -0.07 2.57; H15 -2.14 -0.98 2.41; C16 -0.89 -0.16 3.95; H17 -0.72 -1.22 4.18; H18 -1.61 0.20 4.71; C19 0.46 0.58 4.06; H20 1.18 -0.02 4.63; H21 0.34 1.53 4.62; C22 -0.50 -2.75 1.80; H23 -1.18 -2.64 2.64; C24 -0.05 -4.14 1.55; H25 -0.22 -4.89 2.34; C26 1.33 -4.03 0.99; H27 2.02 -4.86 1.21; C28 1.83 -2.64 1.10; H29 3.22 -2.32 1.52; C30 0.73 -1.85 1.78; H31 1.05 -1.58 2.80; O32 4.45 -2.00 1.56; Ir(s) 0.36 -1.36 -1.38; Ir(s) -0.18 1.30 -1.38; Ir(s) 2.26 0.39 -0.67; Ir(s) -2.42 0.89 0.10; Ir(s) -1.77 -1.93 0.11; Ir(s) -1.37 -4.59 0.00; Ir(s) 0.94 -4.12 -1.25; Ir(s) 2.75 -2.28 -0.72; Ir(s) 4.63 -0.56 0.09; Ir(s) 5.20 -3.20 0.07"}}, "notes": ["Whatever has over nine atoms other than H is in a wider cell than the rest. Each energy is taken against its own cell's clean slab."], "doubts": ["Some of these results are doubtful; see the notes after them."], "notes_on_the_results": {"doubts": ["Ir(cod)(Cp)* has a ring that lies on the slab, and holds its Ir by only one carbon, so it's well on the way to splitting.", "Ir(cyclo[CCHCHCHCH])(cod)* has a ring that lies on the slab, and holds its Ir by only one carbon, so it's well on the way to splitting.", "The minimum just before the top, with the reactants side by side, lies 0.13 eV below them apart, so the barrier from there is that much higher."]}, "run_times": ["a search for a fragment's poses with the learned potential PET-MAD (151 atoms): 9,591 s on 16 vCPUs (Intel Xeon Platinum 8488C).", "a search for a step's saddles with the learned potential PET-MAD, 2 runs (152 atoms): 5,935 to 7,474 s each on 16 vCPUs (AMD EPYC 9755, Intel Xeon Platinum 8488C).", "rev-vdW-DF2 search for a saddle and its ends in our DFT code, with the learned potential PET-MAD choosing the steps, 2 runs (152 atoms): 2,996 to 4,681 s each on 16 vCPUs (AMD EPYC 9755).", "rev-vdW-DF2 relaxation of a slab in our DFT code (120 atoms): 117 s on 16 vCPUs (AMD EPYC).", "rev-vdW-DF2 single point on a slab in our DFT code, with a search for lower electronic states, 3 runs (120 to 152 atoms): 104 to 1,377 s each on 16 vCPUs (AMD EPYC, AMD EPYC 9755).", "r²SCAN+rVV10 single point on a slab in our DFT code, with a search for lower electronic states, 2 runs (120 to 152 atoms): 311 to 869 s each on 16 vCPUs (AMD EPYC, AMD EPYC 9755).", "optB88-vdW single point on a slab in our DFT code, with a search for lower electronic states, 2 runs (120 to 152 atoms): 120 to 240 s each on 16 vCPUs (AMD EPYC, AMD EPYC 9755).", "RPBE single point on a slab in our DFT code, with a search for lower electronic states, 2 runs (120 to 152 atoms): 76 to 187 s each on 16 vCPUs (AMD EPYC, AMD EPYC 9755).", "searches for saddles and their ends with a learned potential, and not DFT (152 atoms): 22 s on one shared H100.", "rev-vdW-DF2 force constants of an adsorbate by finite differences in our DFT code, 6 runs (152 atoms): 2,874 to 4,236 s each on 16 vCPUs (AMD EPYC 9755)."]}